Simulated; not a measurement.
{"fragment": "MoOCl2", "formula": "MoOCl2", "face": "hexagonal MoSi₂(10-11)", "about": "Part of a network of reactions for the thermal atomic layer deposition of MoSi2 on itself. The slab was cut from the crystal at rev-vdW-DF2's lattice (a = 4.612, c = 6.600 Å), and is 6.8 Å thick, with its lowest 45% of atoms held and Si outermost. In rev-vdW-DF2 it had the lowest surface energy, by only 0.7%, of 24 endings of 6 low-index faces that aren't polar, each in its smallest cell, at chemical potentials midway between those of the film's equilibria with its two neighbouring solids. In rev-vdW-DF2's tests of this slab with Cl, CO and an adatom, a finer k-mesh than the energies' moved an energy of adsorption by up to 0.02 eV (1.5%), a wider cell (where the site was the same) by 0.02 eV (1.3%), and more held layers by 0.03 eV (2.0%), where the percentages are of those energies' mean size. The solid MoSi2 of a cycle's reactions is the usual form, against which this one's static energy is +0.028 eV an atom in rev-vdW-DF2. The film is taken to be this form of the crystal, though it may grow in another, or be amorphous.", "method": "Plane-wave PAW DFT. rev-vdW-DF2 made the structures and vibrations, from starts that learned potentials proposed, and r²SCAN+rVV10, optB88-vdW and RPBE are single points on those structures. optB88-vdW is close kin to rev-vdW-DF2, so their agreement shows little, and RPBE has no dispersion, so it binds large fragments too weakly. A star marks what is adsorbed. Each fragment is alone in its cell on a clean face, where a film that grows is crowded and rough. Energies are electronic, with no zero-point energy unless they say so. The slab is Mo18Si42, with its lowest 27 atoms held, in a cell of 1.07 nm² by 22.5 Å, with a dipole correction. Its k-mesh is 2×2 shifted for structures and 3×3 for energies, which are extrapolated from a Gaussian smearing of 0.2 eV. Each energy had a search for lower electronic states. rev-vdW-DF2's also tested for a magnet, and the other methods have spin only where it found one. Free molecules and solids were relaxed in rev-vdW-DF2 too, in cells and meshes of their own, and each method has one cutoff for them and the slab. Atoms count as bonded within 1.22 times the sum of their covalent radii plus 0.1 Å, and hollows of different stacking aren't told apart. Wavenumbers are with the slab held still, so by the reduced mass the stretch of a bond to one of its atoms is too low, by up to about half where that atom is much the lighter.", "search": "The learned potential PET-MAD relaxed 112 starts, which were made by docking it at random sites. It then tried 64 changes to the lowest. Another learned potential relaxed 144 more starts. DFT relaxed 4 of the proposed structures.", "known_errors": ["Against 9 binding energies of H, O and small molecules on Ru, Rh and Ir, derived from measurements, the mean absolute error was 0.33 eV (29% of the mean size) in rev-vdW-DF2, 0.49 (43%) in r²SCAN+rVV10, 0.33 (29%) in optB88-vdW and 0.29 (25%) in RPBE. In rev-vdW-DF2, all of them were too strong. RPBE's error is mostly that of NH₃ and two alkanes, which it binds too weakly or not at all. In rev-vdW-DF2, 7 differences between them of over 0.2 eV (0.61 on average) were 25% off, and 100% had the right sign. So rev-vdW-DF2 missed our pass mark (0.2 eV and 25%, with differences under 50% off and 85% right in sign). Trends between faces are barely tested. No measured case had a halogen, a precursor or a large ligand, or was on Mo or a compound.", "In all 26 whole reactions that were checked against tabulated enthalpies (of metal halides, carbonyls and RuO₄), all four methods put the way from the gaseous precursor to the film too far uphill, by a mean 1.6 to 1.9 eV a molecule (47% to 57% of the mean size). Their spread doesn't show this error, and how it's shared among the steps is unknown.", "A random 75 early fragments were searched again, about three times as hard and from another seed. In rev-vdW-DF2 that found a state over 0.1 eV lower (3% of a mean formation energy) in 6 of them, by at most 0.8 eV. The larger ones among them had had about 50 to 65 starts on PET-MAD, where later ones have 112."], "first_starts_that_became_something_else_on_PET-MAD": {"MoOCl* + Cl*": 9, "MoCl* + Cl* + O*": 3, "MoCl2* + O*": 1}, "adsorption_energy_eV": {"reaction": "MoOCl2(g) → MoOCl2*", "unpaired_electrons_in_the_gas": 2, "rev-vdW-DF2": -4.34, "r²SCAN+rVV10": -4.38, "optB88-vdW": -4.33, "RPBE": -2.69, "range": "1.69 eV, 43% of their mean size (0.05 eV without RPBE)", "signs": "agree"}, "formation_energy_eV": {"reaction": "Mo(solid) + 2 HCl(g) + H2O(g) → MoOCl2* + 2 H2(g)", "rev-vdW-DF2": -3.26, "r²SCAN+rVV10": -3.42, "optB88-vdW": -3.56, "RPBE": -2.11, "range": "1.45 eV, 47% of their mean size (0.30 eV without RPBE)", "signs": "agree"}, "desorption": {"about": "Whole, by detailed balance with an ideal gas, assuming that every collision sticks with no barrier, on 15 sites a nm². It may react sooner. The adsorbate's atoms vibrate harmonically on a rigid slab, with imaginary modes and those under 50 cm⁻¹ raised to that, which understates the entropy of what is loosely bound.", "°C": [200, 300, 400], "rev-vdW-DF2_zero_point_change_on_adsorbing_eV": 0.04, "free_energy_of_adsorption_at_10_Pa_eV": {"rev-vdW-DF2": [-2.82, -2.51, -2.21], "r²SCAN+rVV10": [-2.86, -2.55, -2.25], "optB88-vdW": [-2.81, -2.51, -2.2], "RPBE": [-1.16, -0.86, -0.56]}, "log10_rate_constant_per_s": {"rev-vdW-DF2": [-26.2, -18.4, -12.9], "r²SCAN+rVV10": [-26.7, -18.7, -13.2], "optB88-vdW": [-26.2, -18.3, -12.8], "RPBE": [-8.6, -3.8, -0.5], "range": [18.1, 14.9, 12.7], "range_without_RPBE": [0.5, 0.4, 0.4]}}, "in_rev-vdW-DF2": {"bonded": "Mo to 2 Mo and 3 Si; Cl to 1 Si; O to 1 Mo and 1 Si", "bonds_to_the_slab_Å": {"Mo1–Si(s)": [2.41, 2.83, 3.08], "Mo1–Mo(s)": [2.56, 2.75], "Cl2–Si(s)": [2.28], "O4–Si(s)": [1.72], "O4–Mo(s)": [2.15]}, "own_bonds_Å": {"Mo1–Cl2": 2.6, "Mo1–Cl3": 2.33, "Mo1–O4": 2.01}, "bader_charge_e": -1.49, "bader_charges_e": {"Mo1": 1.0, "Cl2": -0.65, "Cl3": -0.51, "O4": -1.34}, "work_function_eV": {"clean": 5.07, "with_it": 5.42}, "d_band_centre_of_the_bonded_atoms_when_clean_eV": -0.19, "largest_move_of_a_slab_atom_Å": 0.46, "wavenumbers_cm-1": "61 81 106 136 155 178 195 255 335 350 392 615", "poses_and_their_eV_above_it_on_the_structures_mesh": [["Mo to 2 Mo and 3 Si; Cl to 1 Si; O to 1 Mo and 1 Si", 0.0], ["Mo to 1 Mo and 3 Si; Cl to 1 Si; O to 1 Mo and 1 Si", 0.59]], "structure_Å": "Mo1 0.00 0.00 0.67; Cl2 -1.28 -1.99 1.76; Cl3 0.96 0.45 2.75; O4 -1.85 0.77 0.51; Mo(s) 0.41 -1.05 -1.63; Mo(s) -0.96 1.85 -1.13; Si(s) -1.76 -2.27 -0.45; Si(s) 1.58 1.43 -0.45; Si(s) 2.47 -1.26 0.11; Si(s) -3.46 0.32 0.10"}, "run_times": ["a search for a fragment's poses with the learned potential PET-MAD (64 atoms): 404 s on 16 vCPUs (Intel Xeon).", "relaxations with a learned potential, and not DFT (64 atoms): 21 s on one shared H100.", "rev-vdW-DF2 relaxation of a slab, 5 runs (60 to 64 atoms): 35 to 179 s each on 16 vCPUs (AMD EPYC, Intel Xeon).", "rev-vdW-DF2 single point on a slab, with a search for lower electronic states, 3 runs (60 to 64 atoms): 17 to 202 s each on 16 vCPUs (AMD EPYC).", "r²SCAN+rVV10 single point on a slab, with a search for lower electronic states, 2 runs (60 to 64 atoms): 61 to 68 s each on 16 vCPUs (AMD EPYC).", "optB88-vdW single point on a slab, with a search for lower electronic states, 2 runs (60 to 64 atoms): 17 to 101 s each on 16 vCPUs (AMD EPYC, Intel Xeon).", "RPBE single point on a slab, with a search for lower electronic states, 2 runs (60 to 64 atoms): 20 to 34 s each on 16 vCPUs (Intel Xeon).", "rev-vdW-DF2 force constants of an adsorbate by finite differences in the DFT code (64 atoms): 155 s on 16 vCPUs (AMD EPYC)."]}